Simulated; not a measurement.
{"formula": "Ca2GeO4", "space_group": "I4/mmm", "property": "phonon spectrum", "method": {"name": "harmonic phonons by finite displacements in r²SCAN", "program": "Our DFT code for the forces and phonopy 4.13 for the interpolation, with our own scripts for the force constants and sums", "known_error": "In our tests of r²SCAN, 11 of 136 crystals with a measured structure had an imaginary mode, and in 7 crystals whose lowest mode was at 20i to 73i cm⁻¹, VASP's lay within 9 cm⁻¹ of it."}, "notes": ["The force constants are from frozen waves at 10 distinct wavevectors, on a superlattice that is at least 10 Å across.", "The LO–TO splitting is from Born charges and ε∞ found by perturbation theory in our DFT code with r²SCAN.", "The optical frequencies at Γ are without the shift of the longitudinal modes.", "The zone's boundary is listed only where a wave doubles the cell.", "The dispersion's lines are in the reciprocal axes of the conventional cell, and run from Γ up to the wave that doubles the primitive cell. A point with * is interpolated, which is least sure for the lowest branches, and can make a real mode imaginary. At ζ = 0 the longitudinal modes have their shift for that direction.", "A negative frequency is an imaginary one.", "Wavevectors q are in the reciprocal axes of the conventional cell.", "The remaining notes are on the crystal's structure and ground state.", "A real form can lie above another if it is made at high pressure or temperature. DFT can also misrank two forms, as r²SCAN puts rutile above anatase, and hcp Co above bcc.", "The gap in r²SCAN is typically 20 to 30% too narrow, by our tests."], "caution": "Some of these results are doubtful; see the notes after them.", "values": {"has_imaginary_modes": true, "most_imaginary_frequency_cm-1": -109, "most_imaginary_at": "q = (1/2, 1/2, 0)", "highest_frequency_cm-1": 859, "optical_frequencies_at_gamma_cm-1": [155, 155, 158, 158, 263, 272, 272, 310, 310, 310, 310, 314, 326, 388, 597, 626, 728, 728], "highest_longitudinal_frequency_at_gamma_cm-1": 808, "frequencies_at_zone_boundary_cm-1": {"q = (1/2, 1/2, 0)": [-109, -91, 59, 142, 170, 184, 211, 242, 257, 263, 300, 301, 430, 443, 446, 459, 470, 521, 554, 587, 859], "q = (1/2, 0, 1/2)": [92, 138, 146, 151, 170, 200, 200, 261, 290, 299, 300, 311, 315, 337, 405, 451, 497, 535, 608, 726, 804], "q = (0, 0, 1)": [98, 98, 131, 131, 166, 166, 185, 259, 268, 276, 276, 294, 294, 312, 314, 314, 511, 661, 706, 728, 728]}, "dispersion_cm-1": {"(ζ, 0, 0)": {"ζ = 0": [0, 0, 0, 155, 155, 158, 225, 263, 272, 274, 310, 310, 310, 314, 326, 388, 511, 597, 626, 728, 808], "ζ = 1/4*": [93, 100, 151, 151, 158, 163, 204, 233, 280, 285, 293, 311, 321, 342, 374, 417, 506, 588, 595, 728, 807], "ζ = 1/2": [83, 141, 142, 162, 170, 196, 206, 250, 274, 299, 300, 312, 337, 342, 391, 464, 475, 555, 601, 726, 804], "ζ = 3/4*": [117, 131, 139, 154, 157, 163, 228, 237, 265, 269, 281, 305, 314, 322, 364, 396, 497, 595, 631, 726, 802], "ζ = 1": [98, 98, 131, 131, 166, 166, 185, 259, 268, 276, 276, 294, 294, 312, 314, 314, 511, 661, 706, 728, 728]}, "(ζ, ζ, 0)": {"ζ = 0": [0, 0, 0, 155, 155, 158, 225, 263, 272, 274, 310, 310, 310, 314, 326, 388, 511, 597, 626, 728, 808], "ζ = 1/8*": [70, 72, 115, 151, 157, 165, 214, 244, 255, 266, 302, 318, 321, 333, 368, 399, 509, 596, 605, 711, 821], "ζ = 1/4": [109, 115, 138, 156, 175, 182, 210, 215, 228, 229, 319, 328, 367, 370, 410, 418, 501, 566, 592, 660, 842], "ζ = 3/8*": [41, 71, 89, 145, 170, 174, 204, 236, 239, 250, 308, 314, 419, 428, 428, 437, 484, 536, 588, 591, 855], "ζ = 1/2": [-109, -91, 59, 142, 170, 184, 211, 242, 257, 263, 300, 301, 430, 443, 446, 459, 470, 521, 554, 587, 859]}, "(0, 0, ζ)": {"ζ = 0": [0, 0, 0, 155, 155, 158, 158, 272, 272, 298, 310, 310, 310, 310, 314, 326, 500, 626, 728, 728, 734], "ζ = 1/4*": [33, 33, 59, 152, 152, 160, 160, 273, 273, 291, 306, 306, 312, 312, 314, 322, 502, 630, 728, 728, 732], "ζ = 1/2": [62, 62, 115, 145, 145, 163, 163, 274, 274, 276, 301, 301, 308, 313, 313, 313, 506, 640, 723, 728, 728], "ζ = 3/4*": [86, 86, 137, 137, 162, 165, 165, 263, 275, 275, 285, 296, 296, 312, 314, 314, 510, 654, 712, 728, 728], "ζ = 1": [98, 98, 131, 131, 166, 166, 185, 259, 268, 276, 276, 294, 294, 312, 314, 314, 511, 661, 706, 728, 728]}}, "density_of_states": {"bin_width_cm-1": 50, "percent_of_modes": [1, 4, 9, 14, 12, 11, 11, 6, 7, 5, 3, 4, 4, 2, 2, 0, 4, 1], "percent_imaginary": 0.9}, "mean_frequency_cm-1": null, "zero_point_energy_meV_per_atom": null, "vibrational_entropy_J_per_K_mol_atoms": null, "isochoric_heat_capacity_J_per_K_mol_atoms": null}, "structure": {"cell": {"a": 3.73, "c": 11.706}, "sites": [["Ca", "4e", 0, 0, 0.3543], ["Ge", "2a", 0, 0, 0], ["O", "4c", 0, 0.5, 0], ["O", "4e", 0, 0, 0.1614]], "relaxed_in": "r²SCAN", "starting_structure": "a calculated one from the Materials Project"}, "ground_state": {"method": "r²SCAN", "program": "our DFT code", "energy_above_hull_meV_per_atom": 99, "magnetic_order": "none"}, "notes_on_the_results": {"notes": ["There are imaginary modes at 2 of the 10 wavevectors that were calculated. The lowest calculated mode is 109i cm⁻¹ at q = (1/2, 1/2, 0). It has 100% of its kinetic energy on O, and moves the atoms mostly perpendicular to c. O moves furthest. So the crystal would distort at 0 K, unless zero-point motion prevents it. Heat can make such a structure stable, which harmonic phonons can't show.", "The sums over the modes don't count as values, since they need every mode to be real. With every imaginary mode, which is 0.9% of all, taken as a real one of the same size, the sums over the zone give a mean frequency of 338 cm⁻¹, a zero-point energy of 62.8 meV per atom, and at 298 K an entropy of 20.4 and a heat capacity of 19.6 J/(K·mol of atoms).", "The remaining notes are on the crystal's structure and ground state.", "The crystal lies 99 meV per atom above another structure of this formula, a measured one (COD 2104154) in space group Pnma."]}, "run_times": {"this_property": ["Our DFT code, r²SCAN single point, 25 runs: from 5 s (7 atoms, 256 k-points) to 51 s (14 atoms, 128 k-points) on 4 vCPUs (AMD EPYC), summing to 12 min.", "Our DFT code, r²SCAN single point, 24 runs (28 atoms, 64 k-points): 12 to 34 s each on 16 vCPUs, summing to 9.7 min.", "Our DFT code, r²SCAN DFPT permittivity and Born charges with their ground state (7 atoms, 100 k-points, 240-point k-mesh for the field's response in a reduced basis): 74 s on 4 vCPUs (AMD EPYC).", "phonopy, phonon spectrum and thermal properties from given force constants (7 atoms): 2 s on 4 vCPUs (AMD EPYC).", "phonopy, phonon density of states from given force constants (7 atoms): 2 s on 4 vCPUs (AMD EPYC).", "phonopy, phonon dispersion from given force constants (7 atoms): 1 s on 4 vCPUs (AMD EPYC).", "Together these used 3.5 vCPU-hours."]}}